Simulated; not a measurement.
{"property": "core-level binding energies and their shifts (XPS)", "surface": "bare Al(111)", "species": "H2O2 (hydrogen peroxide), after a reaction on the surface. It is split into H2O (bonded to the surface's Al) and O (bonded to the surface's Al). Within the adsorbate 1 O–O and 1 O–H bonds opened and 1 O–H bond formed.", "structure_from": "r²SCAN+rVV10 in our DFT code relaxed it, after a search with a learned potential. That search was for the whole adsorbate and met this product on the way, so other products may lie lower, and the barrier to it wasn't calculated. In that functional it lies at -6.32 eV from the clean slab and the free adsorbate.", "series": ["Core levels of the products of the adsorption of oxidants on bare Al(111), changing the oxidant", "Core levels of the products of the adsorption of H2O2 on the close-packed faces of bare metals, changing the metal"], "slab": "The slab was cut from the bulk crystal, with 4 atomic layers. The lowest 2 are held at the bulk's places. Here its cell has 64 Al, 2 O and 2 H in all, on 1.10 nm², which makes 0.91 of the added species per nm².", "definition": "A binding energy is the energy that takes one electron out of that atom's core shell, with the other electrons relaxed and the nuclei held, as in the main line of an X-ray photoelectron spectrum (XPS). It counts from the Fermi level. For a shift from a gas, the clean face's work function is added. A shift is this line less the other, so that a positive one is a higher binding energy. Its initial-state part is the change in the depth of the shell's Kohn–Sham level without a hole, and its final-state part is the rest, which is negative where the hole is better screened. Satellites, multiplets and vibrations are left out.", "method": "Plane-wave PAW DFT in VASP 6.6.1, in r²SCAN, RPBE and PBEsol, all on that one structure, with a cutoff of 450 eV, real-space projectors, Gaussian smearing of 0.15 eV, a Γ-centred 3×3 mesh, and the Coulomb kernel cut off across the vacuum. The PAW files are Al_GW, O and H. Each energy is the difference of two self-consistent total energies, with and without the hole (ΔSCF). The hole is spherical and has no spin, and the rest of the core is frozen. The runs have no spin. The electron goes to the Fermi level. Our own classical correction, for a charge and its mirror image with the calculated dipole, takes out the repulsion of the hole's periodic images. Charges are Bader's, from critic2, and count the hole's own. They're only a rough guide to a shift, since a hole makes its atom's basin swell, and the border between two atoms of one element moves easily. So a species' gain of Bader electrons overstates what the hole draws from the slab, most of all where its atom is bonded to the surface. A bond here is a distance within about 0.4 Å of the sum of two covalent radii.", "scale": "The calculation gives only differences, so each functional is made to match one measured line of each element, which no shift depends on: O 1s at 539.9 eV in H2O gas (as given by Ozaki et al., 2016); Al 2p3/2 at 72.7 eV from the Fermi level in aluminium (as given by Preobrajenski et al., 2021).", "known_errors": "Our lab check was on faces of metals, clean and with atoms or small molecules. r²SCAN missed 19 measured shifts of the substrate's own top atoms by 0.07 eV on average, or 20% of their mean size (RPBE by 0.06 eV and PBEsol by 0.06 eV), and by 0.1 at most, and had the right sign in 15 of the 15 of 0.2 eV or more. It missed 34 binding energies by 0.20 eV on average, or 0.05% (RPBE by 0.26 eV and PBEsol by 0.27 eV), and by 0.7 at most. In a change of those from one species or surface to another it missed by 0.29 eV, or 23% of the changes' mean size. That met our own marks. It had no case like this one, with such a species on this sort of substrate, so these values' errors may be larger. On the molecules by which we chose the PAW files, r²SCAN's shifts differed on average from those of all-electron PySCF, whose whole core relaxes, by 0.03 eV for O (2%; 8 molecules; 0.05 eV in the final-state part alone) and 0.15 eV for Al (6%; 6 molecules; 0.09 eV in the final-state part alone). In tests on Al, Cu or Ru, a line moved by 0.02 eV on average and 0.07 at most with the holes twice as far apart, at the same coverage (6 holes, in PBEsol); by 0.01 eV on average and 0.02 at most with a finer k-mesh (6 holes, in PBEsol); by 0.04 eV on average and 0.14 at most with a cutoff of 600 eV and exact projectors (6 holes, in r²SCAN). At the top of a tall species the holes' distance moved one by 0.11 eV. No thicker slab of a metal was tested. No shift of a surface species from a free molecule was checked against measurements, and such a one also has the error of the face's vacuum level. The lines are for this coverage, and include the field of the species in the other cells. In three PBEsol tests outside metals, a quarter of the coverage moved a line by 0.14 to 0.37 eV, or 14 to 27% of the species' change to the vacuum level. A line also depends on its structure: bonds 0.02 Å shorter moved one molecule's Hf 4f by 0.22 eV.", "substrate": {"about": "Its own lines are of a hole in a supercell of 64 atoms of the bulk crystal, at the slab's calculated lattice. The scales' crystals have lattices of their own, so even a pure metal's line can differ a little from the one that sets its scale.", "binding_energy_eV": {"Al 2p3/2": {"r²SCAN": 72.65, "RPBE": 72.64, "PBEsol": 72.64}}, "clean_face's_work_function_eV": {"r²SCAN": 4.07, "RPBE": 3.97, "PBEsol": 4.1}, "work_function_with_the_species_in_r²SCAN_eV": 3.38}, "lines": [{"line": "O 1s", "atom": "O1", "which_is": "O, bonded to 3 Al of the surface", "atoms_like_it_with_itself": 1, "bond_lengths_ang": {"surface Al": [1.83, 1.84, 1.85]}, "height_over_the_clean_face's_outermost_heavy_atom_ang": 0.8, "binding_energy_eV": {"r²SCAN": 531.04, "RPBE": 530.95, "PBEsol": 531.17}, "shifts": [{"from": "free H2O2's O bonded to H and O", "eV": {"r²SCAN": -5.77, "RPBE": -5.93, "PBEsol": -5.7}, "initial-state_part_in_r²SCAN_eV": -1.31, "final-state_part_in_r²SCAN_eV": -4.46}], "in_r²SCAN": {"bader_charge_without_and_with_the_hole_e": [-1.77, -1.08], "species'_gain_of_bader_electrons_with_the_hole": 0.32, "correction_for_the_hole's_images_already_included_eV": 0.0}}, {"line": "O 1s", "atom": "O2", "which_is": "O in H2O, bonded to 2 H, and to Al of the surface", "atoms_like_it_with_itself": 1, "bond_lengths_ang": {"H": [0.97, 0.97], "surface Al": [2.04]}, "height_over_the_clean_face's_outermost_heavy_atom_ang": 2.5, "binding_energy_eV": {"r²SCAN": 534.73, "RPBE": 534.52, "PBEsol": 534.55}, "shifts": [{"from": "free H2O2's O bonded to H and O", "eV": {"r²SCAN": -2.08, "RPBE": -2.36, "PBEsol": -2.32}, "initial-state_part_in_r²SCAN_eV": 1.13, "final-state_part_in_r²SCAN_eV": -3.21}], "in_r²SCAN": {"bader_charge_without_and_with_the_hole_e": [-1.36, -1.24], "species'_gain_of_bader_electrons_with_the_hole": 0.75, "correction_for_the_hole's_images_already_included_eV": 0.0}}, {"line": "Al 2p3/2", "atom": "Al3", "which_is": "surface Al bonded to 6 Al, and to 2 O of the species", "atoms_like_it_with_itself": 1, "bond_lengths_ang": {"Al": [2.78, 2.8, 2.86, 2.89, 2.98, 3.0], "species O": [1.85, 2.04]}, "height_over_the_clean_face's_outermost_heavy_atom_ang": 0.4, "binding_energy_eV": {"r²SCAN": 73.67, "RPBE": 73.65, "PBEsol": 73.61}, "shifts": [{"from": "the substrate's own line", "eV": {"r²SCAN": 1.02, "RPBE": 1.0, "PBEsol": 0.97}, "initial-state_part_in_r²SCAN_eV": 0.8, "final-state_part_in_r²SCAN_eV": 0.22}], "in_r²SCAN": {"bader_charge_without_and_with_the_hole_e": [1.07, 0.12], "correction_for_the_hole's_images_already_included_eV": 0.0}}, {"line": "Al 2p3/2", "atom": "Al4", "which_is": "surface Al bonded to 9 Al, and to O of the species", "atoms_like_it_with_itself": 2, "bond_lengths_ang": {"Al": "2.76 to 3.00", "species O": [1.83]}, "height_over_the_clean_face's_outermost_heavy_atom_ang": 0.0, "binding_energy_eV": {"r²SCAN": 73.11, "RPBE": 73.11, "PBEsol": 73.11}, "shifts": [{"from": "the substrate's own line", "eV": {"r²SCAN": 0.46, "RPBE": 0.46, "PBEsol": 0.46}, "initial-state_part_in_r²SCAN_eV": 0.36, "final-state_part_in_r²SCAN_eV": 0.1}], "in_r²SCAN": {"bader_charge_without_and_with_the_hole_e": [0.65, -0.57], "correction_for_the_hole's_images_already_included_eV": 0.0}}], "agreement_of_the_functionals": {"shifts_whose_sign_they_agree_on": 4, "shifts_whose_sign_they_disagree_on": 0, "their_mean_span": "0.14 eV, or 6% of the shifts' mean size"}, "clean_face's_top_atoms'_binding_energies_in_r²SCAN_eV": ["Al bonded to 9 Al, 0.0 Å deep: 72.58", "Al bonded to 12 Al, 2.3 Å deep: 72.63"], "structure": {"about": "In Å, with z along the outward normal. The atoms with lines are numbered, and the rest of the species and the slab's nearest atoms follow.", "cell_ang": [[11.281, 0.0, 0.0], [-5.641, 9.77, 0.0], [0.0, 0.0, 20.0]], "atoms": ["O1 0.00 0.00 0.00", "O2 0.01 -2.03 1.62", "Al3 -0.03 -1.80 -0.41", "Al4 1.45 0.77 -0.82", "H 0.51 -2.81 1.90", "H 0.42 -1.25 2.02", "Al -1.46 0.78 -0.81", "Al 2.81 3.18 -0.81", "Al 4.23 0.74 -0.77", "Al -1.43 -4.17 -0.83", "Al 1.42 -4.17 -0.80", "Al 2.83 1.55 -3.14", "Al 1.40 -0.89 -3.12", "Al 2.83 -1.72 -0.84", "Al -2.84 -1.71 -0.89", "Al -0.02 1.57 -3.15", "Al -0.01 3.24 -0.90", "Al 0.01 -3.29 -3.10", "Al -1.41 -0.87 -3.13"]}, "run_times": ["the ground state of a slab in VASP, in PBEsol and then RPBE and then r²SCAN (68 atoms): 575 s on 16 vCPUs (AMD EPYC).", "a core hole of a slab in VASP, in PBEsol and then RPBE and then r²SCAN, 4 runs (68 atoms): 354 to 1,423 s each on 16 vCPUs (AMD EPYC, Intel Xeon)."]}